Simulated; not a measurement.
{"formula": "Tm(NO3)3", "space_group": "P2_1/c", "property": "Bader charges", "method": {"name": "r²SCAN+rVV10, with Bader's analysis of the density", "program": "our DFT code", "known_error": "In our tests on ten compounds of lanthanides with 4f in the core, our DFT code's charge on the lanthanide was 0.03 to 0.08 e higher than VASP's, and no other element's differed by more."}, "notes": ["Sites are numbered by element in the order of the structure's list, and are given only where an element's atoms differ by 0.05 e or more.", "A Bader charge is not an oxidation state: in a salt it's usually smaller, and in an alloy it also counts how the atoms share the space.", "Our own script averages the atoms' charges, and gives any maximum of the density on a bond between two like atoms of a non-metal or metalloid to those atoms.", "The remaining notes are on the crystal's structure and ground state.", "Tm is calculated as trivalent, with its 4f electrons held in the core, so their moment and levels are left out. Its PAW file is pslibrary's, regenerated with an added f projector that was set by agreement with VASP.", "Tm's empty 4f level may really lie below the conduction band, and narrow the gap.", "The gap in r²SCAN+rVV10 is usually too narrow, unless a real 4f level lies inside it."], "values": {"mean_charges_e": {"Tm": 2.3, "N": 0.91, "O": -0.56}, "charges_of_unlike_sites_e": {"O1": -0.54, "O2": -0.56, "O3": -0.57, "O4": -0.55, "O5": -0.66, "O6": -0.61, "O7": -0.53, "O8": -0.53, "O9": -0.47}, "mean_basin_volumes_Å3": {"Tm": 11.7, "N": 5.6, "O": 13.8}}, "structure": {"cell": {"a": 10.823, "b": 6.004, "c": 9.417, "beta": 92.86}, "sites": [["Tm", "4e", 0.2362, 0.1784, 0.211], ["N", "4e", 0.0093, 0.1121, 0.6731], ["N", "4e", 0.2875, 0.73, 0.1965], ["N", "4e", 0.3842, 0.2158, 0.9705], ["O", "4e", 0.0496, 0.2591, 0.0813], ["O", "4e", 0.0804, 0.0687, 0.7796], ["O", "4e", 0.096, 0.5331, 0.8413], ["O", "4e", 0.22, 0.6768, 0.6014], ["O", "4e", 0.2649, 0.2339, 0.9547], ["O", "4e", 0.3132, 0.5291, 0.1893], ["O", "4e", 0.33, 0.6538, 0.7975], ["O", "4e", 0.4252, 0.1526, 0.0892], ["O", "4e", 0.4463, 0.2375, 0.3703]], "relaxed_in": "r²SCAN+rVV10", "starting_structure": "a calculated one from the Materials Project"}, "ground_state": {"method": "r²SCAN+rVV10", "program": "our DFT code", "energy_above_hull_meV_per_atom": 0, "magnetic_order_without_4f_moments": "none"}, "run_times": {"this_property": ["Our DFT code, r²SCAN+rVV10 single point with Bader charges (52 atoms, 72 k-points): 38 s on 16 vCPUs (AMD EPYC)."]}}